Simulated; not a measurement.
{"formula": "ScIn2CrO6", "space_group": "R3", "property": "effective masses", "method": {"name": "r²SCAN+U without spin–orbit coupling or phonons, as the bare bands' conductivity masses, averaged over each edge's carriers at 300 K", "program": "The DFT code and BoltzTraP2 26.3.1"}, "notes": ["A carrier's mass is the harmonic mean over directions.", "The distance to the next band is the least at one k-point, among the states within 0.1 eV of the edge.", "The masses are averaged over magnetic domains.", "Spin–orbit coupling on its heavy atoms can change the masses markedly.", "The moments are held in their order, which a real crystal may have lost at 300 K. Another order, even of nearly the same energy, can halve or double a heavy mass.", "These masses can depend strongly on the U, and with the same U two codes differed by a quarter in one of our tests. Real carriers in such a crystal may hop as small polarons, which are left out.", "The remaining notes are on the crystal's structure and ground state.", "In our tests on oxides, the gap in r²SCAN with a U missed measured ones by 0.5 eV on average, and was about as often too wide as too narrow.", "r²SCAN+U can choose the wrong magnetic order, or give one to a crystal that really has none."], "caution": "Some of these results are doubtful; see the notes after them.", "structure": {"cell": {"a": 5.332, "c": 14.174}, "sites": [["Sc", "3a", 0, 0, 0], ["In", "3a", 0, 0, 0.2127], ["In", "3a", 0, 0, 0.7185], ["Cr", "3a", 0, 0, 0.5075], ["O", "9b", 0.0116, 0.6329, 0.7696], ["O", "9b", 0.0216, 0.3021, 0.5993]], "relaxed_in": "r²SCAN+U (U = 1 eV on Cr)", "starting_structure": "a calculated one from the Alexandria database"}, "values": {"electron_mass_mₑ": 0.41, "electron_masses_by_direction_mₑ": {"in the ab plane": 0.41, "along c": 0.42}, "electron_density_of_states_mass_mₑ": 0.4, "effective_density_of_conduction_states_at_300_K_per_cm3": 6.4e+18, "distance_to_the_next_conduction_band_of_its_spin_eV": 0.97, "hole_mass_mₑ": 4.3, "hole_masses_by_direction_mₑ": {"in the ab plane": 4.5, "along c": 4.1}, "hole_density_of_states_mass_mₑ": 5.8, "effective_density_of_valence_states_at_300_K_per_cm3": 3.5e+20, "distance_to_the_next_valence_band_of_its_spin_eV": 0.1}, "ground_state": {"method": "r²SCAN+U", "program": "dft", "energy_above_hull_meV_per_atom": 54, "magnetic_order": "antiferromagnetic"}, "notes_on_the_results": {"notes": ["The magnetic cell is twice as large as the crystal's primitive cell. That folds the bands, so the next band can be the same one, brought from another wavevector."], "on_the_method": {"known_error": "We have no test on magnets or on bands as narrow as its holes', whose masses depend strongly on the functional and the U, and whose real carriers often hop as small polarons."}}, "run_times": {"this_property": ["r²SCAN+U single point with band energies, 5 runs (20 atoms, 200 k-points, spin-polarised): from 50 s (bands at 122 k-points) to 1.7 min (bands at 320 k-points) on 16 vCPUs (AMD EPYC), summing to 6.8 min.", "BoltzTraP2, band interpolation and Boltzmann transport (20 atoms, 8 bands, 581 irreducible k-points): 10 s on 4 vCPUs (Intel Xeon).", "Together these used 1.8 vCPU-hours."]}}